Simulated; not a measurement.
{"formula": "ScAgIn", "space_group": "P-62m", "property": "relaxed structure and formation energy", "method": {"name": "r²SCAN", "program": "dft", "known_error": "On alloys and other crystals with few anions or none in our tests, it missed measured formation enthalpies by 0.05 eV per atom and volumes by 1.5% on average. Its competing phases and elements may have used any of our builds. Put on one zero, their energies agreed within 0.13 meV per atom in nine of ten, but about one magnetic run in fifty ended in another state."}, "notes": ["A learned potential took the relaxation's first steps, and DFT finished it. No distortion of lower symmetry was looked for, except any that an order of spins or orbitals brings, so the crystal may be unstable against one.", "The hull is built from a list of measured and predicted phases of these elements, in the same method. Most of those were relaxed by a learned potential and then loosely by DFT, which in a few left the potential's cell as it was.", "In our tests the cohesive energies of 22 transition metals missed by 0.4 eV per atom on average, and a compound carries its elements' errors in proportion.", "The states at the Fermi level are averaged over about 0.1 eV.", "A label such as Ag1 counts that element's sites, in the structure's order.", "The formation energy is relative to hcp Sc (ferromagnetic in r²SCAN, unlike the real metal; the moments lower that metal by about 40 meV per Sc atom), fcc Ag and tetragonal In.", "Our list of phases has no other structure of this formula, so none was compared."], "structure": {"cell": {"a": 7.781, "c": 3.535}, "sites": [["Sc", "3f", 0.3891, 0, 0], ["Ag", "1a", 0, 0, 0], ["Ag", "2d", "1/3", "2/3", 0.5], ["In", "3g", 0.7204, 0, 0.5]], "relaxed_in": "r²SCAN", "before_relaxation": {"source": "a calculated one from the Open Quantum Materials Database", "space_group": "P-62m", "cell": {"a": 7.827, "c": 3.53}, "sites": [["Sc", "3f", 0.3879, 0, 0], ["Ag", "1a", 0, 0, 0], ["Ag", "2d", "1/3", "2/3", 0.5], ["In", "3g", 0.7188, 0, 0.5]]}}, "values": {"formation_energy_eV_per_atom": -0.401, "energy_above_hull_meV_per_atom": 9, "cohesive_energy_eV_per_atom": 3.5, "band_gap_eV": 0.0, "states_at_fermi_level_per_eV_per_atom": 0.38, "unenhanced_sommerfeld_coefficient_mJ_per_K2_per_mol_of_atoms": 0.9, "density_g_per_cm3": 7.19, "volume_Å3_per_atom": 20.6, "magnetic_order": "none", "dimensions_of_bonding": 3, "is_polar": false, "nearest_neighbours_Å": {"Ag–In": 2.8, "Sc–Ag": 2.99}, "neighbours": {"Sc": "5 Ag (4 at 2.99 and 1 at 3.03 Å), 6 In (2 at 3.13 and 4 at 3.23 Å) and 2 Sc at 3.53 Å", "Ag1": "6 In at 2.80 Å and 3 Sc at 3.03 Å", "Ag2": "3 In at 2.83 Å, 6 Sc at 2.99 Å and 2 Ag at 3.53 Å", "In": "4 Ag (2 at 2.80 and 2 at 2.83 Å), 6 Sc (2 at 3.13 and 4 at 3.23 Å) and 2 In at 3.53 Å"}, "lowest_mixture_of_other_formulas": [{"formula": "ScAg2In", "space_group": "Fm-3m", "share_of_atoms": 0.667, "formation_energy_eV_per_atom": -0.337, "structure_is_from": "the Materials Project"}, {"formula": "ScIn", "space_group": "P4/mmm", "share_of_atoms": 0.333, "formation_energy_eV_per_atom": -0.556, "structure_is_from": "the Materials Project"}], "energy_above_that_mixture_meV_per_atom": 9}, "notes_on_the_results": {"notes": ["The relaxed crystal is itself among the listed phases, one from OQMD.", "Weak moments appear on a coarse mesh of k-points, but not on the finest."]}, "run_times": {"relaxation_and_ground_state": ["The learned potential PET-MAD, first guess at the structure, which DFT may not use (9 atoms): 13 s on 4 vCPUs (AMD EPYC).", "r²SCAN single point, 10 runs: from 9 s (9 atoms, 250 k-points, light settings) to 1.9 min (18 atoms, 5×5×5 k-mesh, spin-polarised, light settings) on 4 vCPUs (AMD EPYC), summing to 7.0 min.", "r²SCAN single point, 7 runs (spin-polarised): from 18 s (9 atoms, 735 k-points) to 93 s (18 atoms, 180 k-points, light settings) on 16 vCPUs (AMD EPYC), summing to 6.6 min.", "r²SCAN relaxation, 4 runs (9 atoms): from 15 s (686 k-points, 5 steps) to 53 s (735 k-points, spin-polarised, 8 steps) on 16 vCPUs (AMD EPYC), summing to 2.3 min.", "r²SCAN relaxation (9 atoms, 275 k-points, 6 steps): 27 s on 4 vCPUs (AMD EPYC).", "r²SCAN single point with band energies (9 atoms, 275 k-points, bands at 140 k-points): 11 s on 16 vCPUs (AMD EPYC).", "Together these used 2.9 vCPU-hours."]}}